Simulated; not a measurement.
{"formula": "AgAuIn4", "space_group": "P4/mmm", "property": "electric field gradients and quadrupole couplings", "method": {"name": "r²SCAN", "program": "dft", "known_error": "These runs use's own PAW data, which differ from the ground state's."}, "notes": ["The gradients are for atoms at rest. Vzz is the tensor's principal value of largest size. A coupling is the size of eQVzz/h, for the isotope's tabulated quadrupole moment Q (Stone, IAEA, INDC(NDS)-0833, 2021).", "Spin–orbit coupling is left out, which can move the gradients at and beside Au and In. In our tests it moved some heavy elements' by next to nothing, and Bi's in Bi₂Se₃ by over half."], "caution": "Some of these results are doubtful; see the notes after them.", "values": {"sites": {"Ag": {"Vzz_1e21_V_per_m2": -0.4, "asymmetry": 0.0}, "Au": {"Vzz_1e21_V_per_m2": 1.82, "asymmetry": 0.0, "Vzz_axis": "along c", "isotope": "197Au", "quadrupole_coupling_size_MHz": 24.0, "highest_NQR_line_MHz": 12.0}, "In": {"Vzz_1e21_V_per_m2": 0.74, "asymmetry": 0.54, "isotope": "115In", "quadrupole_coupling_size_MHz": 13.8, "highest_NQR_line_MHz": 2.25}}}, "structure": {"cell": {"a": 4.67, "c": 6.569}, "sites": [["Ag", "1a", 0, 0, 0], ["Au", "1d", 0.5, 0.5, 0.5], ["In", "4i", 0, 0.5, 0.2506]], "relaxed_in": "r²SCAN", "starting_structure": "a calculated one from the Alexandria database"}, "ground_state": {"method": "r²SCAN", "program": "dft", "energy_above_hull_meV_per_atom": 4, "magnetic_order": "none"}, "notes_on_the_results": {"notes": ["By Löwdin's projections in the DFT code, Au's d orbitals hold 9.60 electrons, and dxy + dx²−y² − (dxz + dyz)/2 − dz² is 0.00, with z along the axis of Vzz. These counts move charge from anions to cations, so they compare only between sites with like neighbours, and to about 0.03 electron. A positive imbalance makes Vzz more positive, but uneven p orbitals, which aren't counted, often outweigh it.", "The gradient at Au is less sure than the known error says. Those of linear gold(I) were 11 to 38% too small, and those of square-planar gold(III) up to 1.9 mm/s off, most of all where the measured one is near zero.", "At Ag and In, a coarser mesh of k-points may change the gradient by up to a quarter, or by 0.04 × 10²¹ V/m² where it is small."]}, "run_times": {"this_property": ["r²SCAN single point with electric field gradients (6 atoms, 2,704 k-points): 57 s on 4 vCPUs (Intel Xeon).", "r²SCAN single point with electric field gradients on a coarser k-mesh as a check (6 atoms, 1,280 k-points): 22 s on 4 vCPUs (Intel Xeon).", "r²SCAN single point (6 atoms, 640 k-points): 17 s on 4 vCPUs (AMD EPYC).", "Together these used 6.4 vCPU-minutes."]}}